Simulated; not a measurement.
{"series": "A molecule breaks one of a surface atom's bonds (the etchant: HF; the surface: β-Si₃N₄(0001) with 6.0 NH₂ and 6.0 NH per nm²; the site: 1; the bond: to NH₂; the atom's end groups: (NH₂); the atom's bonds to the solid: 3; the reacting element: Ti)", "what_changes": "the proton's relay", "about": "These values are gathered from the members' own records, and the series may have further members that aren't given here. A pair of members is compared in the methods that have both. The methods disagree on it if two put it in opposite orders, each by more than any stated margin, and it's otherwise too close to tell if one is within that margin. Signs are counted likewise. A percentage is null where the mean size is within the margin. Agreement between methods doesn't show that they're right.", "quantities": [{"quantity": "the adsorption energy, in eV", "methods_and_checks": ["Plane-wave PAW DFT on slabs in VASP 6.6.1, with no zero-point terms. A learned potential proposed the structures, r²SCAN+rVV10 converged them, and any other method is a single point on those. Where 17 saddles from the same search were set against experiments, mostly for small molecules on silicon and metals, r²SCAN+rVV10's energy from the gas was off by 0.38 eV on average (70% of their mean size), and too low in 16. Against seven measured activation energies of eliminations from silanes, halodisilanes and germanes in the gas, r²SCAN+rVV10 with zero-point terms was off by 0.18 eV on average (8%), and missed our mark on the changes between like reactions (0.28 eV off, or about 100% of their mean size). On those molecules ωB97M-V (7%) and CCSD(T) (5%) met our marks. The highest step of one atom's removal didn't predict the measured activation energies of eight whole etches of Si and SiO₂, and missed our mark. Three of those, all by halogens or their atoms, had a stage for which no path to a stable product was found, and the other five were off by 0.8 eV on average (about 80%). These checks, and any counts of repeated searches, are from calculations in our DFT code, another code. The quickest 26 of 28 steps that were searched afresh in both codes had the same sort of outcome, though in one a search found only a part of the path. Their r²SCAN+rVV10 barriers and other energies differed by a mean 0.018 eV (under 2%), and by at most 0.05 eV but for two reaction energies (0.13 and 0.28 eV), whose searches probably found different products. The other 2 weren't compared. RPBE has no dispersion term, so can put a state that dispersion binds, as it does a large adsorbed molecule, far too high. The methods' agreement is therefore also counted without it. A value “on a cluster” is a hybrid's on the slab, corrected to the named method on a cluster that is cut from it, and so isn't independent of that hybrid's."], "members": [{"member": "H₂O", "note": "Its own record lists a doubt. In its adsorbed complex a proton is shared or has passed to a base.", "r²SCAN+rVV10": -1.84, "CCSD(T) on a cluster": -1.51, "HSE06-D3(BJ)": -1.63, "rev-vdW-DF2": -1.72, "RPBE": -1.03, "ωB97M-V on a cluster": -1.57}, {"member": "none", "note": "Its own record lists a doubt. Its path starts with one bond already parted, for which no saddle was located. In its adsorbed complex a proton is shared or has passed to a base.", "r²SCAN+rVV10": -1.17, "CCSD(T) on a cluster": -0.9, "HSE06-D3(BJ)": -1.01, "rev-vdW-DF2": -1.14, "RPBE": -0.72, "ωB97M-V on a cluster": -0.95}], "agreement": {"margin": 0.03, "all methods but CCSD(T) on a cluster and RPBE and ωB97M-V on a cluster": {"on_each_member's_sign": {"agree": 2, "disagree": 0}, "on_each_pair's_order": {"agree": 1, "disagree": 0}}, "all methods": {"on_each_member's_sign": {"agree": 2, "disagree": 0}, "on_each_pair's_order": {"agree": 1, "disagree": 0}}, "HSE06-D3(BJ) against r²SCAN+rVV10": {"on_each_member's_sign": {"agree": 2, "disagree": 0}, "on_each_pair's_order": {"agree": 1, "disagree": 0}, "mean_difference": 0.185, "mean_absolute_difference_as_percent_of_the_mean_size": 12.3, "mean_absolute_difference_in_changes_between_members_as_percent_of_their_mean_size": 7.5}, "rev-vdW-DF2 against r²SCAN+rVV10": {"on_each_member's_sign": {"agree": 2, "disagree": 0}, "on_each_pair's_order": {"agree": 1, "disagree": 0}, "mean_difference": 0.075, "mean_absolute_difference_as_percent_of_the_mean_size": 5.0, "mean_absolute_difference_in_changes_between_members_as_percent_of_their_mean_size": 13.4}, "CCSD(T) on a cluster against r²SCAN+rVV10": {"on_each_member's_sign": {"agree": 2, "disagree": 0}, "on_each_pair's_order": {"agree": 1, "disagree": 0}, "mean_difference": 0.3, "mean_absolute_difference_as_percent_of_the_mean_size": 19.9, "mean_absolute_difference_in_changes_between_members_as_percent_of_their_mean_size": 9.0}, "RPBE against r²SCAN+rVV10": {"on_each_member's_sign": {"agree": 2, "disagree": 0}, "on_each_pair's_order": {"agree": 1, "disagree": 0}, "mean_difference": 0.63, "mean_absolute_difference_as_percent_of_the_mean_size": 41.9, "mean_absolute_difference_in_changes_between_members_as_percent_of_their_mean_size": 53.7}, "ωB97M-V on a cluster against r²SCAN+rVV10": {"on_each_member's_sign": {"agree": 2, "disagree": 0}, "on_each_pair's_order": {"agree": 1, "disagree": 0}, "mean_difference": 0.245, "mean_absolute_difference_as_percent_of_the_mean_size": 16.3, "mean_absolute_difference_in_changes_between_members_as_percent_of_their_mean_size": 7.5}}}, {"quantity": "the reaction energy, in eV", "methods_and_checks": ["Plane-wave PAW DFT on slabs in VASP 6.6.1, with no zero-point terms. A learned potential proposed the structures, r²SCAN+rVV10 converged them, and any other method is a single point on those. Where 17 saddles from the same search were set against experiments, mostly for small molecules on silicon and metals, r²SCAN+rVV10's energy from the gas was off by 0.38 eV on average (70% of their mean size), and too low in 16. Against seven measured activation energies of eliminations from silanes, halodisilanes and germanes in the gas, r²SCAN+rVV10 with zero-point terms was off by 0.18 eV on average (8%), and missed our mark on the changes between like reactions (0.28 eV off, or about 100% of their mean size). On those molecules ωB97M-V (7%) and CCSD(T) (5%) met our marks. The highest step of one atom's removal didn't predict the measured activation energies of eight whole etches of Si and SiO₂, and missed our mark. Three of those, all by halogens or their atoms, had a stage for which no path to a stable product was found, and the other five were off by 0.8 eV on average (about 80%). These checks, and any counts of repeated searches, are from calculations in our DFT code, another code. The quickest 26 of 28 steps that were searched afresh in both codes had the same sort of outcome, though in one a search found only a part of the path. Their r²SCAN+rVV10 barriers and other energies differed by a mean 0.018 eV (under 2%), and by at most 0.05 eV but for two reaction energies (0.13 and 0.28 eV), whose searches probably found different products. The other 2 weren't compared. RPBE has no dispersion term, so can put a state that dispersion binds, as it does a large adsorbed molecule, far too high. The methods' agreement is therefore also counted without it. A value “on a cluster” is a hybrid's on the slab, corrected to the named method on a cluster that is cut from it, and so isn't independent of that hybrid's. A relay comes back unchanged, so it can't change this energy. Any differences here only show which forms of the surface and the product each case's search found."], "members": [{"member": "H₂O", "note": "Its own record lists a doubt. In its adsorbed complex a proton is shared or has passed to a base.", "r²SCAN+rVV10": -1.36, "CCSD(T) on a cluster": -1.22, "HSE06-D3(BJ)": -1.25, "rev-vdW-DF2": -1.3, "RPBE": -1.47, "ωB97M-V on a cluster": -1.29}, {"member": "none", "note": "Its own record lists a doubt. In its adsorbed complex a proton is shared or has passed to a base.", "r²SCAN+rVV10": -1.36, "CCSD(T) on a cluster": -1.22, "HSE06-D3(BJ)": -1.25, "rev-vdW-DF2": -1.3, "RPBE": -1.47, "ωB97M-V on a cluster": -1.29}], "agreement": {"margin": 0.03, "all methods but CCSD(T) on a cluster and RPBE and ωB97M-V on a cluster": {"on_each_member's_sign": {"agree": 2, "disagree": 0}, "on_each_pair's_order": {"agree": 0, "disagree": 0, "too_close_to_tell": 1}}, "all methods": {"on_each_member's_sign": {"agree": 2, "disagree": 0}, "on_each_pair's_order": {"agree": 0, "disagree": 0, "too_close_to_tell": 1}}, "HSE06-D3(BJ) against r²SCAN+rVV10": {"on_each_member's_sign": {"agree": 2, "disagree": 0}, "on_each_pair's_order": {"agree": 0, "disagree": 0, "too_close_to_tell": 1}, "mean_difference": 0.11, "mean_absolute_difference_as_percent_of_the_mean_size": 8.1, "mean_absolute_difference_in_changes_between_members_as_percent_of_their_mean_size": null}, "rev-vdW-DF2 against r²SCAN+rVV10": {"on_each_member's_sign": {"agree": 2, "disagree": 0}, "on_each_pair's_order": {"agree": 0, "disagree": 0, "too_close_to_tell": 1}, "mean_difference": 0.06, "mean_absolute_difference_as_percent_of_the_mean_size": 4.4, "mean_absolute_difference_in_changes_between_members_as_percent_of_their_mean_size": null}, "CCSD(T) on a cluster against r²SCAN+rVV10": {"on_each_member's_sign": {"agree": 2, "disagree": 0}, "on_each_pair's_order": {"agree": 0, "disagree": 0, "too_close_to_tell": 1}, "mean_difference": 0.14, "mean_absolute_difference_as_percent_of_the_mean_size": 10.3, "mean_absolute_difference_in_changes_between_members_as_percent_of_their_mean_size": null}, "RPBE against r²SCAN+rVV10": {"on_each_member's_sign": {"agree": 2, "disagree": 0}, "on_each_pair's_order": {"agree": 0, "disagree": 0, "too_close_to_tell": 1}, "mean_difference": -0.11, "mean_absolute_difference_as_percent_of_the_mean_size": 8.1, "mean_absolute_difference_in_changes_between_members_as_percent_of_their_mean_size": null}, "ωB97M-V on a cluster against r²SCAN+rVV10": {"on_each_member's_sign": {"agree": 2, "disagree": 0}, "on_each_pair's_order": {"agree": 0, "disagree": 0, "too_close_to_tell": 1}, "mean_difference": 0.07, "mean_absolute_difference_as_percent_of_the_mean_size": 5.1, "mean_absolute_difference_in_changes_between_members_as_percent_of_their_mean_size": null}}}]}